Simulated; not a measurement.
{"formula": "Mo3CrB4", "space_group": "Imm2", "property": "magnetocrystalline anisotropy and orbital moments", "method": {"name": "r²SCAN with spin–orbit coupling, in the projected form, by second variation, summed by tetrahedra", "program": "dft", "known_error": "On 20 ferromagnetic metals in our tests, given their measured structures and orders, it had the measured easy direction for 16 and the anisotropy constant within a factor of two for 10, but another order can reverse its sign. r²SCAN has no unique form for spins that can tilt. On 60 random magnets with small cells, in the DFT code but with smearing, older PAW data and coarser k-meshes, the spin–orbit part in its multicollinear form, which we trust less, differed from the projected form's by a median of 21%, and had the other sign for 6. In the projected form, second variation came within 10% of self-consistent runs for 56 of the 58 of those that had both."}, "notes": ["In the calculated order, spins are opposed in all of the Cr–Cr pairs at 3.09 Å and in none at 4.36 Å. The real crystal's pattern can be another.", "The anisotropy is for 0 K, and includes the dipolar energy. We haven't tested the orbital moments against measurements.", "An element's sites are numbered as they come in the structure.", "The remaining notes are on the crystal's structure and ground state.", "r²SCAN puts the magnetic metals Cr, Fe and Co too low in energy beside many of their compounds, so one that has been made can seem unstable, most of all where that element is among its competing phases.", "r²SCAN can give a metal moments that are too large, or that the real one lacks, and can choose the wrong order."], "values": {"anisotropy_constant_MJ_per_m3": 0.068, "anisotropy_energy_meV_per_magnetic_atom": 0.034, "easy_axis": "[−0.11 1 0]", "hard_axis": "[1 0.11 0]", "direction_is_clear_of_the_k_point_error": true, "orbital_moments_μB": {"spins along [−0.11 1 0]": {"Cr": 0.002}, "spins along c": {"Cr": -0.006}}}, "structure": {"cell": {"a": 3.08, "b": 3.09, "c": 16.667}, "sites": [["Mo", "2a", 0, 0, 0], ["Mo", "2a", 0, 0, 0.3934], ["Mo", "2b", 0, 0.5, 0.6476], ["Cr", "2b", 0, 0.5, 0.2536], ["B", "2a", 0, 0, 0.5445], ["B", "2a", 0, 0, 0.8489], ["B", "2b", 0, 0.5, 0.1072], ["B", "2b", 0, 0.5, 0.7883]], "relaxed_in": "r²SCAN", "starting_structure": "a calculated one from the Open Quantum Materials Database"}, "ground_state": {"method": "r²SCAN", "program": "dft", "energy_above_hull_meV_per_atom": 12, "magnetic_order": "antiferromagnetic"}, "notes_on_the_results": {"notes": ["Spin–orbit coupling is added to the collinear state by second variation. In r²SCAN the spin moments within atomic spheres are Mo3 ±0.03, Cr ±1.55 μB.", "The easiest direction is [−0.11 1 0]. Spins along c cost 0.0337 meV per magnetic atom more, and along [1 0.11 0], the hardest, 0.0677. The barrier between the first two is K = 0.068 MJ/m³, to within about 0.008 from the k-points and how they are summed. The order has less symmetry than the crystal, and this is for the domain whose spins are reversed by the shortest step along [1 −1 1] and kept by that along [111].", "In meV per magnetic atom, the energy along c less that along [−0.11 1 0] is made of +0.044 from spin–orbit coupling in second variation with smearing, +0.000 from removing the smearing and −0.010 from the dipolar fields between the atoms (without a sample's shape). Half the change in each element's spin–orbit energy is Mo +0.081, Cr −0.040, B +0.000. That splits what two elements cause together equally between them, and would add up to the first part if second order were exact.", "Orbital moments are means over a site's atoms, projected on orthogonalised (Löwdin) atomic orbitals, in second variation, and positive where parallel to the atom's spin.", "The dipolar part is summed over the spin density of the run without spin–orbit coupling. It leaves out each atom's field on itself, taking an atom to be all the points that lie nearest to it. With touching spheres as the atoms, it would be −0.009 meV per magnetic atom, in place of −0.010.", "In its projected form, r²SCAN sees the spin density only along the direction that is being tested, so a tilt of the spins away from that direction has no exchange field.", "The finest k-mesh has 2,160 points. The directions' energies are summed on it by tetrahedra, which have no smearing but converge more slowly with the k-mesh. The density, the spin and orbital moments and the elements' shares have a Gaussian smearing of 0.1 eV. The PAW data and the cutoff, of 528 eV, are the defaults of the DFT code."]}, "run_times": {"this_property": ["r²SCAN single point (16 atoms, 270 k-points, spin-polarised): 44 s on 8 vCPUs (Intel Xeon).", "NumPy and SciPy, dipolar sum over the spin density: 6 s on 8 vCPUs (Intel Xeon).", "r²SCAN single point with force-theorem magnetic anisotropy, continued from the converged state (16 atoms, 270 k-points, 2,160-point k-mesh for the non-self-consistent bands, spin-polarised): 7.5 min on 8 vCPUs (Intel Xeon).", "Together these used 67 vCPU-minutes."]}}